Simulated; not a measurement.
{"formula": "AgScSeS", "space_group": "R3m", "property": "elastic stiffness", "method": {"name": "r²SCAN, from the stresses under strains of about 1% with the atoms relaxed, at 0 K", "program": "dft", "known_error": "In our tests of r²SCAN on semiconductors and insulators without moments, the bulk modulus was typically 6% from the measured one (167 crystals), and the shear modulus 4%, mostly too high (57)."}, "notes": ["The constants are the independent ones, in Voigt's notation, with x along a and y in the plane of a and b.", "The first three moduli are a polycrystal's, as Hill's means of Reuss's and Voigt's bounds, and they give the sound speeds and the Debye temperature. The hydrostatic bulk modulus is a single crystal's, in the limit of zero pressure. The minimum conductivity is Cahill's estimate of what vibrations alone would carry in the same solid fully disordered, at high temperature, and isn't the crystal's.", "An elastically stable crystal can still have unstable vibrations.", "The remaining notes are on the crystal's structure and ground state.", "r²SCAN puts Cu's and Ag's filled d levels too high, so such a compound's gap is typically 0.6 to 1.1 eV too narrow, and can close."], "caution": "Some of these results are doubtful; see the notes after them.", "values": {"bulk_modulus_GPa": 68.9, "shear_modulus_GPa": 20.4, "young_modulus_GPa": 55.7, "poisson_ratio": 0.37, "elastically_stable": true, "elastic_constants_GPa": {"C11": 102, "C12": 41.2, "C13": 51.9, "C33": 134, "C44": 11.3, "C14": -4.8}, "density_g_per_cm3": 4.9, "hydrostatic_bulk_modulus_GPa": 67.9, "bulk_modulus_bounds_GPa": [67.9, 69.9], "shear_modulus_bounds_GPa": [17.2, 23.5], "universal_anisotropy_index": 1.9, "bulk_over_shear_modulus": 3.38, "young_moduli_along_x_y_z_GPa": [73.5, 73.5, 96.8], "linear_compressibilities_along_x_y_z_per_TPa": [5.93, 5.93, 2.86], "longitudinal_sound_speed_km_per_s": 4.43, "transverse_sound_speed_km_per_s": 2.04, "mean_sound_speed_km_per_s": 2.3, "debye_temperature_K": 243, "minimum_lattice_thermal_conductivity_W_per_m_K": 0.6}, "structure": {"cell": {"a": 3.856, "c": 20.85}, "sites": [["Ag", "3a", 0, 0, 0], ["Sc", "3a", 0, 0, 0.1557], ["Se", "3a", 0, 0, 0.4111], ["S", "3a", 0, 0, 0.8835]], "relaxed_in": "r²SCAN", "starting_structure": "a calculated one, made by putting other elements into a structure from the Materials Project or the Crystallography Open Database and relaxing it with the learned potential PET-OMat"}, "ground_state": {"method": "r²SCAN", "program": "dft", "energy_above_hull_meV_per_atom": 16, "magnetic_order": "none"}, "notes_on_the_results": {"notes": ["The crystal is so anisotropic that its polycrystal's shear modulus, and what follows from that, is only a rough guide."]}, "run_times": {"this_property": ["r²SCAN relaxation in a fixed cell for the elastic constants, 5 runs (4 atoms, 242 k-points): from 14 s (4 steps) to 26 s (5 steps) on 4 vCPUs, summing to 1.8 min."]}}